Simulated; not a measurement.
{"formula": "Sr2ScPaS6", "space_group": "P2_1/c", "property": "electric field gradients and quadrupole couplings", "method": {"name": "r²SCAN+rVV10", "program": "dft", "known_error": "In our tests on 74 crystals, 83 quadrupole couplings of various elements lay typically 10% from the measured ones, and within 25% four times in five, though small ones can be far off."}, "notes": ["The gradients are for atoms at rest. Vzz is the tensor's principal value of largest size. A coupling is the size of eQVzz/h, for the isotope's tabulated quadrupole moment Q (Stone, IAEA, INDC(NDS)-0833, 2021). A site's number counts its element's sites in the structure's order. The gradients are calculated with harder PAW data than usual, which can change the gradients at elements other than Pa by about a tenth.", "Spin–orbit coupling is left out, which can move the gradients at and beside Pa. In our tests it moved some heavy elements' by next to nothing, and Bi's in Bi₂Se₃ by over half.", "The remaining notes are on the crystal's structure and ground state.", "Few compounds of Pa have been made, so a missing competing phase is likelier than usual.", "The gap in r²SCAN+rVV10 is typically 20 to 30% too narrow, by our tests.", "With spin–orbit coupling a gap in r²SCAN+rVV10 is usually too narrow, so it needn't be nearer the real one than the gap without."], "caution": "Some of these results are doubtful; see the notes after them.", "structure": {"cell": {"a": 6.817, "b": 7.264, "c": 11.971, "beta": 124.1}, "sites": [["Sr", "4e", 0.2225, 0.0791, 0.7482], ["Sc", "2a", 0, 0, 0], ["Pa", "2d", 0.5, 0, 0.5], ["S", "4e", 0.1347, 0.198, 0.4466], ["S", "4e", 0.253, 0.6938, 0.4463], ["S", "4e", 0.3506, 0.0271, 0.2461]], "relaxed_in": "r²SCAN+rVV10", "starting_structure": "a calculated one from the Alexandria database"}, "values": {"sites": {"Sr": {"Vzz_1e21_V_per_m2": -3.19, "asymmetry": 0.26, "isotope": "87Sr", "quadrupole_coupling_size_MHz": 23.6, "highest_NQR_line_MHz": 3.91}, "Sc": {"Vzz_1e21_V_per_m2": 0.88, "asymmetry": 0.22, "isotope": "45Sc", "quadrupole_coupling_size_MHz": 4.66, "highest_NQR_line_MHz": 0.994}, "Pa": {"Vzz_1e21_V_per_m2": 6.52, "asymmetry": 0.94, "Vzz_axis": "at 73° to its shortest bond (to S)"}, "S1": {"Vzz_1e21_V_per_m2": -1.74, "asymmetry": 0.58, "isotope": "33S", "quadrupole_coupling_size_MHz": 2.92, "highest_NQR_line_MHz": 1.54}, "S2": {"Vzz_1e21_V_per_m2": -1.55, "asymmetry": 0.87, "isotope": "33S", "quadrupole_coupling_size_MHz": 2.61, "highest_NQR_line_MHz": 1.46}, "S3": {"Vzz_1e21_V_per_m2": 0.7, "asymmetry": 0.95, "isotope": "33S", "quadrupole_coupling_size_MHz": 1.17, "highest_NQR_line_MHz": 0.668}}}, "ground_state": {"method": "r²SCAN+rVV10", "program": "dft", "energy_above_hull_meV_per_atom": 0, "magnetic_order": "none"}, "notes_on_the_results": {"notes": ["Where the asymmetry is near 1, Vzz's sign and axis say little."]}, "run_times": {"this_property": ["r²SCAN+rVV10 single point with electric field gradients (20 atoms, 90 k-points, 800 eV cutoff): 71 s on 16 vCPUs (Intel Xeon)."]}}